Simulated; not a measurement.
{"formula": "AlN", "space_group": "Fm-3m", "property": "point defect", "of": {"defect": "O on N's site"}, "method": {"name": "DD-RSH-CAM supercell at one k-point, with the atoms held where r²SCAN left them after a search in PBEsol, and corrected for its size", "program": "VASP 6.6.1, with our DFT code for the band gap and the permittivities, and pydefect 0.10.1 for the correction", "known_error": "Seventeen donors' levels were 0.19 eV from measured ones on average, but the six deeper than 0.1 eV were 0.4 off and the worst 1.7."}, "notes": ["Charges from +1 to −1 were calculated, in a supercell of 78 atoms whose images lie 9.5 Å apart. There, at one mean-value k-point, away from Γ, VASP relaxed ten defect structures with PBEsol, and then, with r²SCAN, the best at each charge that the defect held. A relaxation stops, often at its first step in the second functional, once it is predicted to gain under 4 meV more in the first or 8 meV in the second, and that gain is counted. One that runs out of steps may have up to 50 meV left. The size correction (after Kumagai and Oba) uses a static permittivity of 17.9.", "VASP then ran DD-RSH-CAM on four of the defect's structures and on the perfect cell, with the atoms held. Those are the states that were stable in r²SCAN or might become so, and the hybrid hasn't tested any other charge. The valence-band top is the perfect cell's highest level, moved by r²SCAN's step from its k-point to the true top, and the gap of 6.8 eV is DD-RSH-CAM's by our DFT code. DD-RSH-CAM's share of exact exchange falls from 100% at short range to 21% at long range, which is the inverse of the crystal's electronic permittivity, and is half way between at 0.3 Å.", "Only the nearest neighbours are listed, so longer bonds may be left out.", "The remaining notes are on the crystal's structure and ground state.", "A real form can lie above another if it is made at high pressure or temperature. DFT can also misrank two forms, as r²SCAN puts rutile above anatase, and hcp Co above bcc.", "The gap in r²SCAN is typically 20 to 30% too narrow, by our tests."], "caution": "Some of these results are doubtful; see the notes after them.", "structure": {"cell": {"a": 4.038}, "sites": [["Al", "4a", 0, 0, 0], ["N", "4b", 0.5, 0.5, 0.5]], "relaxed_in": "r²SCAN", "starting_structure": "a calculated one from the Materials Project"}, "values": {"host_band_gap_eV": 6.78, "stable_charges": [1, -1], "transition_levels": [{"charges": "+1/-1", "above_valence_band_eV": 5.98, "below_conduction_band_eV": 0.8}]}, "ground_state": {"method": "r²SCAN", "program": "our DFT code", "energy_above_hull_meV_per_atom": 169, "magnetic_order": "none"}, "notes_on_the_results": {"notes": ["As the Fermi level rises through the gap, the defect's charge goes from +1 to −1. (+1/−1) lies 5.98 eV above the valence-band top and 0.80 eV below the conduction-band bottom. It takes more than one electron at once (negative U), and there the charge 0 lies 0.51 eV higher.", "Counting from the valence-band top, the study from r²SCAN's energies, in HSE06's gap of 6.1 eV, has (+1/0) at 5.59 eV; (0/−1) unsettled at 5.94 eV. That puts (+1/0) 0.47 eV below HSE06's conduction-band bottom. That study's energy at a charge of 0 isn't plain r²SCAN's, whose self-interaction tends to spread a carrier. The trapped electron's energy is taken from its orbital, as calculated in the same structure without that carrier. Not all of that study's levels are settled.", "At a charge of +1, it has 6 Al at 2.08 Å, where N had 6 Al at 2.02 Å. At a charge of −1, it has 3 Al at 1.77 Å, where N had 6 Al at 2.02 Å (of which 3 Al are now 2.50 Å away), and lies 0.7 Å off the site.", "With self-interaction taken out, the study in r²SCAN traps an electron 0.47 eV from the conduction-band bottom, at a charge of 0. Methods can differ by half an eV or more on such a carrier, even on one structure.", "The remaining notes are on the crystal's structure and ground state.", "The crystal lies 169 meV per atom above another structure of this formula, a measured one (COD 9008860) in space group P6_3mc."]}, "run_times": {"this_property": ["Our DFT code, r²SCAN DFPT permittivity and Born charges with their ground state (2 atoms, 8×8×8 k-mesh, further k-points of its own for the field's response): 5 s on 4 vCPUs (AMD EPYC).", "Our DFT code, RPA@r²SCAN dielectric matrix at one q-point with its ground state (2 atoms, 3×3×3 k-mesh, 148 empty bands, 150 eV screening cutoff): 1 s on 4 vCPUs (AMD EPYC).", "Our DFT code, DD-RSH-CAM single point (2 atoms, 7×7×7 k-mesh): 4 s on 16 vCPUs (AMD EPYC).", "Our DFT code, DD-RSH-CAM's screened stand-in single point with band energies (2 atoms, 7×7×7 k-mesh, bands at 1 k-point): 5 s on 16 vCPUs (AMD EPYC).", "Our DFT code, r²SCAN single point (2 atoms, 8×8×8 k-mesh): 4 s on 4 vCPUs (Intel Xeon).", "Our DFT code, HSE06 single point with band energies (2 atoms, 7×7×7 k-mesh, bands at 1 k-point): 4 s on 16 vCPUs (AMD EPYC).", "Our DFT code, r²SCAN single point with band energies (2 atoms, 10×10×10 k-mesh, bands at 4 k-points): 2 s on 4 vCPUs (AMD EPYC).", "Our DFT code, r²SCAN DFPT Γ-point phonons, permittivity and Born charges with their ground state (2 atoms, 8×8×8 k-mesh, further k-points of its own for the field's response): 5 s on 4 vCPUs (AMD EPYC).", "pydefect, finite-size charge corrections, 14 runs: 2 to 3 s each on 4 vCPUs, summing to 31 s.", "Its runs, timed or not, include those on the perfect crystal, and the semilocal search for the defect's structures."]}}